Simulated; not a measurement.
{"formula": "Nb6CoSn2", "space_group": "P-62m", "property": "plasma frequency and Fermi velocity", "method": {"name": "r²SCAN", "program": "The DFT code and BoltzTraP2 26.3.1", "known_error": "In our tests on 28 metals, its plasma frequencies missed the measured ones by 13% in the median and were mostly too high, most of all in the magnets Fe and FeSn, at 1.7 and 2.6 times the measured."}, "notes": ["BoltzTraP2 interpolated the bands from 360 irreducible k-points. The sums over the Fermi surface are at 300 K, without spin–orbit coupling. The plasma frequency is Drude's, unscreened. All electrons are taken to have one mean free path λ, which isn't calculated. Correlations that make electrons heavier are left out.", "These are the figures of the magnetic order that is given, and can change much with that order.", "The remaining notes are on the crystal's structure and ground state.", "r²SCAN puts the magnetic metals Cr, Fe and Co too low in energy beside many of their compounds, so one that has been made can seem unstable, most of all where that element is among its competing phases."], "caution": "The crystal's structure or ground state is in some doubt; see the notes after the results.", "structure": {"cell": {"a": 7.413, "c": 3.449}, "sites": [["Nb", "3f", 0.3864, 0, 0], ["Nb", "3g", 0.759, 0, 0.5], ["Co", "1a", 0, 0, 0], ["Sn", "2d", "1/3", "2/3", 0.5]], "relaxed_in": "r²SCAN", "starting_structure": "a calculated one from the Alexandria database"}, "values": {"plasma_frequency_eV": 2.46, "rms_fermi_velocity_1e5_m_per_s": 3.0, "resistivity_times_mean_free_path_1e-16_ohm_m2": 25.5, "lowest_plasma_frequency_eV": 2.1, "highest_plasma_frequency_eV": 3.04, "resistivity_times_mean_free_path_along_best_axis_1e-16_ohm_m2": 17.4, "resistivity_times_mean_free_path_along_worst_axis_1e-16_ohm_m2": 33.2}, "ground_state": {"method": "r²SCAN", "program": "dft", "energy_above_hull_meV_per_atom": 104, "magnetic_order": "antiferromagnetic"}, "notes_on_the_results": {"notes": ["The plasma frequency is 2.10 eV in the ab plane and 3.04 along c, with a root mean square of 2.46. On their own k-mesh, these sums have 0.47 states per eV and atom at the Fermi level.", "The resistivity times λ is 33.2 × 10⁻¹⁶ Ω m² in the ab plane and 17.4 along c, with a harmonic mean of 25.5.", "The remaining notes are on the crystal's structure and ground state.", "DFT often gives a metal weak moments that the real one lacks, so this one's may not be real."]}, "run_times": {"this_property": ["r²SCAN single point with band energies, 7 runs (18 atoms, 7×7×7 k-mesh, spin-polarised): from 31 s (bands at 32 k-points) to 4.8 min (bands at 360 k-points) on 16 vCPUs, summing to 16 min.", "BoltzTraP2, band interpolation and Boltzmann transport, 4 runs (18 atoms, 22 bands): from 4 s (32 irreducible k-points) to 10 s (360 irreducible k-points) on 4 vCPUs (AMD EPYC), summing to 25 s.", "Together these used 4.2 vCPU-hours."]}}